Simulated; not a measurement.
{"step": "C2H4* → CH2CH* + H*", "face": "W(110)", "about": "Part of a network of reactions for the thermal atomic layer deposition of W on itself. The slab was cut from the crystal at rev-vdW-DF2's lattice (a = 3.172 Å), and is 6.7 Å thick, with its lowest 50% of atoms held. In rev-vdW-DF2's tests of this slab with Cl, CO and an adatom, a finer k-mesh than the energies' moved an energy of adsorption by up to 0.04 eV (2.1%), a wider cell (where the site was the same) by 0.010 eV (0.5%), and more held layers by 0.02 eV (0.8%), where the percentages are of those energies' mean size.", "method": "Plane-wave PAW DFT in our DFT code. rev-vdW-DF2 made the structures and vibrations, from starts that learned potentials proposed, and r²SCAN+rVV10, optB88-vdW and RPBE are single points on those structures. optB88-vdW is close kin to rev-vdW-DF2, so their agreement shows little, and RPBE has no dispersion, so it binds large fragments too weakly. A star marks what is adsorbed. Each fragment is alone in its cell on a clean face, where a film that grows is crowded and rough. Energies are electronic, with no zero-point energy unless they say so. The slab is W64, with its lowest 32 atoms held, in a cell of 1.14 nm² by 22.5 Å, with a dipole correction. Its k-mesh is 3×3 for structures and 3×3 for energies, which are extrapolated from a Gaussian smearing of 0.2 eV. Each energy had a search for lower electronic states. rev-vdW-DF2's also tested for a magnet, and the other methods have spin only where it found one. Wavenumbers are with the slab held still, so by the reduced mass the stretch of a bond to one of its atoms is too low, by up to about half where that atom is much the lighter. Reactants and products are each at their lowest found, and apart, from runs that aren't among those timed here. Free molecules and solids were relaxed in rev-vdW-DF2 too, in cells and meshes of their own, and each method has one cutoff for them and the slab. Atoms count as bonded within 1.22 times the sum of their covalent radii plus 0.1 Å, and hollows of different stacking aren't told apart.", "search": "The learned potential PET-MAD began 18 scans and 40 guesses with the bonds half made, and refined the lowest, which it also tried at 24 other places. Another learned potential climbed from 32 copies of the lowest tops. DFT tried 2 of the lowest paths, and a lower one may exist. Moves between sites and conformers are taken to be faster than the step. One calculator jumped between all these structures, which is the likely cause of any warning on its trajectory's energy.", "known_errors": ["Against 15 barriers of small molecules on Ru, Rh, Ir and NiAl, derived from measurements (three are those of functionals that match molecular beams, one of them RPBE), the mean absolute error was 0.41 eV (46% of the mean size) in rev-vdW-DF2, 0.50 (55%) in r²SCAN+rVV10, 0.35 (39%) in optB88-vdW and 0.16 (18%) in RPBE. On average rev-vdW-DF2 put the 7 from the gas 0.56 eV (77%) too low, the 5 splittings on the surface 0.29 eV (31%) too low and the 3 recombinations 0.28 eV (22%) too high. In rev-vdW-DF2, 29 differences between them of over 0.2 eV (0.87 on average) were 58% off, and 86% had the right sign. So rev-vdW-DF2 missed our pass mark (0.2 eV and 25%, with differences under 50% off and 85% right in sign). RPBE met it. Trends between faces are barely tested. No measured case had a halogen, a precursor or a large ligand, or was on Mo or a silicide.", "A random 162 steps were searched again on PET-MAD alone, about three times as hard and from another seed. In rev-vdW-DF2 its top was over 0.1 eV lower (about 14% of a typical barrier) in 24, and that much higher in 11. Only 10 of the lower ones were converged saddles that lead to the products, and those were at most 0.5 eV lower.", "As a test of the program alone, VASP made r²SCAN+rVV10 single points on the same structures for 1099 steps of smaller fragments without spin. Its barriers differed from our DFT code's by a mean 0.004 eV (0.6% of their mean size), and by at most 0.03."], "outcome": "The top is a saddle that was converged on DFT's forces, with a negative curvature along its mode. DFT relaxations from its two sides gave the structures before and after it. Those could stop at 0.05 eV/Å, so either may be a shelf and no true minimum.", "top_above_the_reactants_eV": {"rev-vdW-DF2": 0.31, "r²SCAN+rVV10": 0.33, "optB88-vdW": 0.34, "RPBE": 0.34, "range": "0.03 eV, 9% of their mean size (0.03 eV without RPBE)"}, "top_above_the_free_molecule_eV": {"rev-vdW-DF2": -1.57, "r²SCAN+rVV10": -1.91, "optB88-vdW": -1.36, "RPBE": -0.71, "range": "1.20 eV, 86% of their mean size (0.55 eV without RPBE)", "signs": "agree"}, "reaction_energy_eV": {"rev-vdW-DF2": -0.65, "r²SCAN+rVV10": -0.75, "optB88-vdW": -0.61, "RPBE": -0.62, "range": "0.14 eV, 21% of their mean size (0.14 eV without RPBE)", "signs": "agree"}, "rates": {"about": "By transition-state theory, at kT/h over the highest in free energy of the top and the two sides, with no tunnelling, diffusion or count of equivalent paths. Where two fragments meet, a constant is per site, and is to be multiplied by both coverages. The adsorbate's atoms vibrate harmonically on a rigid slab, with imaginary modes and those under 50 cm⁻¹ raised to that, which understates the entropy of what is loosely bound.", "°C": [200, 300, 400], "forward": {"rev-vdW-DF2_zero_point_change_to_the_top_eV": -0.13, "rev-vdW-DF2_prefactor_over_the_top_at_300_°C_per_s": "9.5e+12", "log10_rate_constant_per_s": {"rev-vdW-DF2": [11.0, 11.4, 11.7], "r²SCAN+rVV10": [10.8, 11.3, 11.6], "optB88-vdW": [10.7, 11.1, 11.5], "RPBE": [10.6, 11.1, 11.4], "range": [0.4, 0.3, 0.3], "range_without_RPBE": [0.3, 0.3, 0.2]}}, "backward": {"rev-vdW-DF2_zero_point_change_to_the_top_eV": -0.01, "rev-vdW-DF2_prefactor_over_the_top_at_300_°C_per_s": "1.2e+13", "log10_rate_constant_per_s": {"rev-vdW-DF2": [2.9, 4.8, 6.0], "r²SCAN+rVV10": [1.7, 3.7, 5.2], "optB88-vdW": [3.1, 4.9, 6.1], "RPBE": [2.9, 4.8, 6.0], "range": [1.4, 1.2, 0.9], "range_without_RPBE": [1.4, 1.2, 0.9]}}, "from_the_gas": {"about": "Of an ideal gas that is trapped at every collision, and then either leaves or takes this step, on 15 sites a nm².", "collisions_per_site_and_s_at_10_Pa": [15000.0, 14000.0, 13000.0], "log10_chance_per_collision": {"rev-vdW-DF2": [0.0, 0.0, 0.0], "r²SCAN+rVV10": [0.0, 0.0, 0.0], "optB88-vdW": [0.0, 0.0, 0.0], "RPBE": [0.0, 0.0, 0.0], "range": [0.0, 0.0, 0.0], "range_without_RPBE": [0.0, 0.0, 0.0]}}}, "in_rev-vdW-DF2": {"apart": {"C2H4*": "C to 3 W; H to 1 W (×2); C to 2 W", "CH2CH*": "C to 3 W; C to 2 W; H to 1 W", "H*": "H to 3 W"}, "along_the_path": {"before": {"eV_against_the_top_on_the_structures_mesh": -0.31, "parting_C4–H5_Å": 1.17, "bonded": "C to 2 W; H to 1 W (×2); C to 3 W"}, "top": {"eV_against_the_top_on_the_structures_mesh": 0.0, "parting_C4–H5_Å": 1.65, "bonded": "C to 2 W; H to 1 W (×2); C to 3 W"}, "after": {"eV_against_the_top_on_the_structures_mesh": -0.91, "parting_C4–H5_Å": 2.88, "bonded": "C to 2 W; H to 1 W; C to 3 W; H to 2 W"}}, "at_the_top": {"bonds_to_the_slab_Å": {"C1–W(s)": [2.19, 2.43], "H2–W(s)": [2.07], "C4–W(s)": [2.25, 2.33, 2.35], "H5–W(s)": [1.79]}, "own_bonds_Å": {"C1–H2": 1.16, "C1–H3": 1.1, "C1–C4": 1.49, "C4–H6": 1.11}, "bader_charge_e": -1.07, "bader_charges_e": {"C1": -0.39, "H2": -0.03, "H3": 0.06, "C4": -0.59, "H5": -0.17, "H6": 0.06}, "work_function_eV": {"clean": 5.02, "with_it": 4.64}, "d_band_centre_of_the_bonded_atoms_when_clean_eV": 0.0, "largest_move_of_a_slab_atom_Å": 0.1, "wavenumbers_cm-1": "817i 216 254 296 433 459 521 610 812 900 993 1019 1116 1386 1713 2370 2917 2967", "structure_Å": "C1 0.00 0.00 1.86; H2 0.30 -1.10 2.03; H3 0.44 0.53 2.72; C4 -1.46 0.17 1.61; H5 -2.06 -1.35 1.83; H6 -2.05 0.61 2.44; W(s) 0.92 -1.36 0.07; W(s) -0.06 1.22 0.04; W(s) -1.93 -1.38 0.05; W(s) -2.79 1.25 0.04"}}, "notes": ["No barrier was sought between the gas and its adsorbed state."], "run_times": ["a search for a fragment's poses with the learned potential PET-MAD (70 atoms): 74 s on 16 vCPUs (AMD EPYC).", "a search for a step's saddles with the learned potential PET-MAD (70 atoms): 469 s on 16 vCPUs (AMD EPYC).", "rev-vdW-DF2 search for a saddle and its ends in our DFT code, with the learned potential PET-MAD choosing the steps (70 atoms): 1,074 s on 16 vCPUs (Intel Xeon).", "rev-vdW-DF2 relaxation of a slab in our DFT code (64 atoms): 78 s on 16 vCPUs (Intel Xeon).", "rev-vdW-DF2 single point on a slab in our DFT code, with a search for lower electronic states, 3 runs (64 to 70 atoms): 35 to 337 s each on 16 vCPUs (AMD EPYC).", "r²SCAN+rVV10 single point on a slab in our DFT code, with a search for lower electronic states, 2 runs (64 to 70 atoms): 143 to 196 s each on 16 vCPUs (AMD EPYC, Intel Xeon).", "optB88-vdW single point on a slab in our DFT code, with a search for lower electronic states, 2 runs (64 to 70 atoms): 66 to 75 s each on 16 vCPUs (AMD EPYC, Intel Xeon).", "RPBE single point on a slab in our DFT code, with a search for lower electronic states, 2 runs (64 to 70 atoms): 36 to 135 s each on 16 vCPUs (AMD EPYC, Intel Xeon).", "searches for saddles and their ends with a learned potential, and not DFT (70 atoms): 13 s on one shared H100.", "rev-vdW-DF2 force constants of an adsorbate by finite differences in our DFT code (70 atoms): 855 s on 16 vCPUs (AMD EPYC)."]}